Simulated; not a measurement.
{"formula": "YMgInSn", "space_group": "Pmmm", "property": "orbital make-up of the electronic states", "method": {"name": "r²SCAN, with Löwdin's projections of the states", "program": "our DFT code", "known_error": "In our tests on 61 crystals, our DFT code and VASP agreed within 0.05 eV on a centre and 1 point on a share nine times in ten, but another choice of orbitals often changes a share by 10 to 60% of itself, and typically moves a centre by 0.1 eV, or by 0.3 for an early metal's d and 0.7 for a metal's p."}, "notes": ["Our DFT code projects the states on free atoms' orbitals, made orthogonal by Löwdin's method, and our own script averages over energy, so counts and shares are approximate.", "A shell's centre is the mean energy of the middle 80% of its filled states, over all its element's atoms, and its marks are the means around their 10% and 90% points. Its count includes its share of the bonds, so a formally empty shell has one too.", "Energies are from the Fermi level, and states are counted down to −17 eV. A shell may have gaps between its marks, so its centre is a mean and needn't be a level. Weight in a distant band can pull a mark far out, and the centre too.", "Densities of states are of both spins, and are converged to about 5%, except beside narrow peaks and in dips. Those at the Fermi level are averaged over about 0.1 eV, so beside a steep edge they take in its tail.", "The rest of the states lies in shells that aren't named, such as most elements' outer s, or in no orbital, as between the atoms. Most metals' empty p shells aren't projected on, so their neighbours' counts and shares take in part of that weight.", "The d shell of Y is wide enough to take in part of the neighbours' states, so its weight in the filled states and at the Fermi level can be too high.", "These states are calculated without spin–orbit coupling, which would split In 5p and Sn 5p."], "structure": {"cell": {"a": 4.426, "b": 4.625, "c": 4.738}, "sites": [["Y", "1a", 0, 0, 0], ["Mg", "1g", 0, 0.5, 0.5], ["In", "1d", 0.5, 0, 0.5], ["Sn", "1f", 0.5, 0.5, 0]], "relaxed_in": "r²SCAN", "starting_structure": "a calculated one from the Alexandria database"}, "values": {"filled_shells": {"Y 4d": {"electrons_per_atom": 2.5, "centre_eV": -2.23, "lower_mark_eV": -6.1, "upper_mark_eV": -0.4}, "In 5s": {"electrons_per_atom": 1.3, "centre_eV": -5.67, "lower_mark_eV": -8.4, "upper_mark_eV": -2.0}, "In 5p": {"electrons_per_atom": 2.4, "centre_eV": -2.81, "lower_mark_eV": -7.2, "upper_mark_eV": -0.7}, "Sn 5s": {"electrons_per_atom": 1.4, "centre_eV": -7.62, "lower_mark_eV": -9.1, "upper_mark_eV": -3.6}, "Sn 5p": {"electrons_per_atom": 3.0, "centre_eV": -2.85, "lower_mark_eV": -5.8, "upper_mark_eV": -1.0}}, "states_at_the_fermi_level_per_eV_per_atom": 0.43, "mean_states_per_eV_per_atom_in_ranges_from_the_fermi_level": {"−1.5 to 0 eV": 0.39, "−0.3 to 0 eV": 0.44, "0 to 0.3 eV": 0.39, "0 to 1.5 eV": 0.47}, "shares_at_the_fermi_level_percent": {"Y 4d": 38, "In 5p": 21, "Sn 5p": 17, "In 5s": 5, "Sn 5s": 5, "the rest": 14}, "states_at_the_fermi_level_per_eV_per_atom_of_its_element": {"Y 4d": 0.65, "In 5s": 0.092, "In 5p": 0.35, "Sn 5s": 0.078, "Sn 5p": 0.29}}, "ground_state": {"method": "r²SCAN", "program": "our DFT code", "energy_above_hull_meV_per_atom": 35, "magnetic_order": "none"}, "notes_on_the_results": {"notes": ["Within 1.5 eV of the Fermi level the density of states, per eV and atom and averaged over about 0.1 eV, is highest (0.60) at the lower end of that range. Within 1.5 eV of the Fermi level it is lowest (0.28) at −0.75 eV."]}, "run_times": {"this_property": ["Our DFT code, r²SCAN single point with density of states (4 atoms, 8×8×8 k-mesh, 2,940-point k-mesh for the density of states): 37 s on 4 vCPUs (AMD EPYC)."]}}